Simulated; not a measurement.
{"formula": "CsCoRuP2", "space_group": "I-4m2", "property": "relaxed structure and formation energy", "method": {"name": "r²SCAN", "program": "dft", "known_error": "On compounds other than oxides and halides in our tests, it missed measured formation enthalpies by 0.06 eV per atom and volumes by 1.6% on average. Its competing phases and elements may have used any of our builds. Put on one zero, their energies agreed within 0.13 meV per atom in nine of ten, but about one magnetic run in fifty ended in another state."}, "notes": ["A learned potential took the relaxation's first steps, and DFT finished it. No distortion of lower symmetry was looked for, except any that an order of spins or orbitals brings, so the crystal may be unstable against one.", "The hull is built from a list of measured and predicted phases of these elements, in the same method. Most of those were relaxed by a learned potential and then loosely by DFT, which in a few left the potential's cell as it was.", "In our tests the cohesive energies of 22 transition metals missed by 0.4 eV per atom on average, and a compound carries its elements' errors in proportion.", "The states at the Fermi level are averaged over about 0.1 eV.", "Our list of phases has no other structure of this formula, so none was compared.", "r²SCAN puts the magnetic metals Cr, Fe and Co too low in energy beside many of their compounds, so one that has been made can seem unstable, most of all where that element is among its competing phases. In our tests, the formation energies of CoSb, Co₂P, Zr₂Co, HfCo₂, FeGe, FeSi and Cr₃Si lay about 0.1 to 0.2 eV per atom above measured ones, but those of Pt's alloys with Cr or Fe (CrPt₃, FePt, FePt₃ and Fe₃Pt) lay about as far below."], "structure": {"cell": {"a": 3.832, "c": 14.55}, "sites": [["Cs", "2a", 0, 0, 0], ["Co", "2c", 0, 0.5, 0.25], ["Ru", "2d", 0, 0.5, 0.75], ["P", "4e", 0, 0, 0.3318]], "relaxed_in": "r²SCAN", "before_relaxation": {"source": "a calculated one from the Open Quantum Materials Database", "space_group": "I-4m2", "cell": {"a": 3.868, "c": 14.474}, "sites": [["Cs", "2a", 0, 0, 0], ["Co", "2c", 0, 0.5, 0.25], ["Ru", "2d", 0, 0.5, 0.75], ["P", "4e", 0, 0, 0.3326]]}}, "values": {"formation_energy_eV_per_atom": -0.674, "energy_above_hull_meV_per_atom": 0, "cohesive_energy_eV_per_atom": 4.37, "band_gap_eV": 0.0, "states_at_fermi_level_per_eV_per_atom": 0.33, "unenhanced_sommerfeld_coefficient_mJ_per_K2_per_mol_of_atoms": 0.78, "density_g_per_cm3": 5.51, "volume_Å3_per_atom": 21.37, "magnetic_order": "none", "dimensions_of_bonding": 3, "is_polar": false, "nearest_neighbours_Å": {"Co–P": 2.26, "Ru–P": 2.26, "Cs–P": 3.65}, "neighbours": {"Cs": "8 P at 3.65 Å [distorted CsP₈ cube]", "Co": "4 P at 2.26 Å and 4 Ru at 2.71 Å [CoP₄ tetrahedron, angles 106 to 116°]", "Ru": "4 P at 2.26 Å and 4 Co at 2.71 Å [RuP₄ tetrahedron, angles 106 to 116°]", "P": "2 Co at 2.26 Å, 2 Ru at 2.26 Å and 4 Cs at 3.65 Å"}, "shortest_distances_of_other_pairs_Å": {"Cs–Cs": 3.83, "Co–Co": 3.83, "Ru–Ru": 3.83}, "lowest_mixture_of_other_formulas": [{"formula": "CsCo2P2", "space_group": "I4/mmm", "share_of_atoms": 0.5, "formation_energy_eV_per_atom": -0.573, "structure_is_by_analogy": true}, {"formula": "CsRu2P2", "space_group": "I4/mmm", "share_of_atoms": 0.5, "formation_energy_eV_per_atom": -0.746, "structure_is_from": "the Materials Project"}], "energy_above_that_mixture_meV_per_atom": -15}, "notes_on_the_results": {"notes": ["Through its 4 P, Co shares edges with 4 Ru, and corners with 4 Co (Co–P–Co 116°). Through its 4 P, Ru shares edges with 4 Co, and corners with 4 Ru (Ru–P–Ru 116°). That count leaves out Cs.", "The formation energy is relative to bcc Cs, ferromagnetic fcc Co (lower in r²SCAN than its usual form), hcp Ru and black P (measured enthalpies usually start from red P or else from white P, which lies higher).", "The relaxed crystal is itself among the listed phases, one from OQMD.", "No lower state came from starting with parallel or opposed spins."]}, "run_times": {"relaxation_and_ground_state": ["The learned potential PET-OMat, first guess at the structure, which DFT may not use (5 atoms): 9 s on 4 vCPUs (AMD EPYC).", "r²SCAN single point, 10 runs: from 6 s (5 atoms, 400 k-points, light settings) to 57 s (10 atoms, 196 k-points, spin-polarised, light settings) on 4 vCPUs (Intel Xeon), summing to 3.6 min.", "r²SCAN single point (10 atoms, 288 k-points, spin-polarised, light settings): 9 s on 16 vCPUs (AMD EPYC).", "r²SCAN relaxation (5 atoms, 400 k-points, 5 steps): 15 s on 4 vCPUs (Intel Xeon).", "r²SCAN single point with band energies (5 atoms, 400 k-points, bands at 184 k-points): 25 s on 4 vCPUs (Intel Xeon).", "Together these used 20 vCPU-minutes."]}}